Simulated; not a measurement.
{"formula": "CrPt3", "space_group": "Pm-3m", "property": "relaxed structure and ground state", "method": {"name": "OFR2", "program": "VASP 6.6.1", "in_general": "The crystal is relaxed with density functional theory in VASP, a plane-wave PAW code, using OFR2, a meta-GGA functional that takes the density's Laplacian in place of the orbitals' kinetic energy, with spin. DFT starts from a learned potential's guess (PET-MAD or PET-OMat) where that lies near the starting structure, and from the starting structure too where the guess goes far. A few collinear magnetic orders are tried wherever a moment survives, and the relaxation keeps the starting symmetry unless such an order lowers it. All this is at 0 K, for perfectly ordered crystals, without zero-point energy, spin–orbit coupling, a Hubbard U or long-range dispersion forces. VASP gives the energies, forces and stresses, and our own optimiser moves the atoms and the cell, with the stress corrected for the finite cutoff. In our tests 14 of 17 magnets with up to four atoms gave a result, for 4 to 38 core-hours each, and most larger ones hadn't after three hours on 16 CPUs. Its stress missed its energy's slope by enough to move the volumes of elemental H, Mn and Fe by 4 to 5%, and its forces on Zr were noisy by up to 0.08 eV/Å. Two elements that it doesn't take here converged in it to energies that seem too low by over 0.1 eV per atom, and a compound could do the same.", "caveats": ["In our tests this functional took one or more elements, which it isn't run on, to energies that seem too low by over 0.1 eV per atom. A compound could do the same."]}, "values": {"volume_Å3_per_atom": 14.52, "density_g_per_cm3": 18.22, "formation_energy_eV_per_atom": -0.277, "band_gap_eV": 0.0, "magnetic_order": "ferromagnetic", "net_spin_moment_μB_per_formula_unit": 2.77, "largest_atomic_spin_moment_μB": 2.8}, "structure": {"cell": {"a": 3.873}, "sites": [["Cr", "1a", 0, 0, 0], ["Pt", "3c", 0, 0.5, 0.5]], "relaxed_in": "OFR2", "starting_structure": "a measured one from the Crystallography Open Database", "before_relaxation": {"space_group": "Pm-3m", "cell": {"a": 3.873}, "sites": [["Cr", "1a", 0, 0, 0], ["Pt", "3c", 0, 0.5, 0.5]]}}, "measured": ["Measured at an unlisted temperature: a = 3.873 Å (Bronger and Klemm, Zeitschrift für anorganische und allgemeine Chemie 319, 58, 1962; COD 1524103). The relaxed volume is the same."], "notes_on_the_results": {"notes": ["Relaxed CrPt₃: space group Pm-3m, 4 atoms in the primitive cell, 14.52 Å³ per atom, 18.22 g/cm³", "Neighbours: Cr has 12 Pt at 2.74 Å [cuboctahedron]. Pt has 4 Cr at 2.74 Å and 8 Pt at 2.74 Å [cuboctahedron]. The shortest Cr–Cr distance is 3.87 Å.", "Formation energy: −0.277 eV per atom, from antiferromagnetic bcc Cr (space group Im-3m) and fcc Pt (space group Fm-3m).", "Magnetism: ferromagnetic, with a net moment of 2.77 μB per formula unit (μ₀M = 0.556 T). The moments within atomic spheres, whose radii are about 0.4 of each atom's shortest bond and so grow with it, are Cr 2.80, Pt −0.04 μB.", "This is the lowest state found from six collinear starts. On the structure relaxed from parallel spins, rougher runs with fewer k-points give the states these energies in meV per Cr, by the share of Cr–Cr pairs that are opposed: parallel, 0; 1/6 at 3.87 Å, +30; all at 3.87 Å, +78; 1/3 at 3.87 Å, +143. With each relaxed and with the full k-points, the best other state of short period lies 51 meV per Cr higher. An order that turns over less often, as with two layers up and two down, or unevenly, as with one spin in four, lies closer to parallel spins, at +26 meV per Cr with the full k-points, but isn't counted as the best other state. The list leaves out further states, from +160 up.", "Band gap (OFR2): none, so it is a metal. The density of states at the Fermi level, averaged over about 0.1 eV, is 1.24 per eV per atom. Its spin polarisation is 53%, in favour of the majority spin."]}, "run_times": {"this_calculation": ["VASP, OFR2 single point, 8 runs (light settings): from 49 s (4 atoms, 5×5×5 k-mesh, spin-polarised) to 3.7 min (8 atoms, 250 k-points, spin-polarised) on 4 vCPUs, summing to 15 min.", "VASP, OFR2 single point, 3 runs (spin-polarised): from 2.0 min (8 atoms, 432 k-points) to 18 min (16 atoms, 512 k-points) on 16 vCPUs, summing to 28 min.", "The learned potential PET-OMat, finite-difference Hessian to precondition DFT's relaxation, 4 runs: from 7 s (4 atoms) to 11 s (8 atoms) on 4 vCPUs (AMD EPYC), summing to 35 s.", "VASP, OFR2 relaxation, 4 runs (spin-polarised): from 1.9 min (4 atoms, 500 k-points, 3 steps) to 20 min (16 atoms, 98 k-points, 4 steps) on 16 vCPUs, summing to 30 min.", "VASP, OFR2 single point with band energies (4 atoms, 2,048 k-points, bands at 85 k-points, spin-polarised): 2.8 min on 16 vCPUs (AMD EPYC).", "Together these used 17 vCPU-hours."]}}